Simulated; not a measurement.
{"reaction": "Lu(OEt)3 → Lu(OH)(OEt)2 + C2H4", "what": "Loss of an alkene from OEt in triethoxolutetium, in the gas", "ligands": {"OEt": "ethoxo", "OH": "hydroxo"}, "about": "Each species is calculated as one uncharged molecule in vacuum, in its lowest form found, whatever its form in a real solid, liquid or vapour. Molecules are chosen to fill series, and some have never been made.", "series": ["Loss of an alkene from OEt in M(OEt)3, in the gas", "Loss of an alkene from X in LuX3, in the gas"], "method": {"program": "The DFT code, in Gaussian basis sets, with all electrons and scalar relativity (X2C).", "structures": "Shapes, conformers and spins were searched with the learned potential OrbMol-v2. The lowest few of each spin were then relaxed in PBE0-D3(BJ), which also gave the harmonic vibrations. That used x2c-TZVPPall on C and H, and the energies' basis on other atoms.", "energies": "Single points on those structures, each with a search for lower electronic states, in x2c-TZVPPall (quadruple zeta from K on) with added diffuse functions, and with no counterpoise correction. Open shells are unrestricted, and so is a singlet where that lowers it. Each species has the spin that is lowest in ωB97M-V, which is the main method. ωB97M(2) is a double hybrid.", "CCSD(T)": "On restricted Hartree–Fock orbitals, in x2c-TZVPPall, plus MP2's change on going to x2c-QZVPPall with added diffuse functions. Hf to Hg instead have cc-pwCVTZ-PP and cc-pwCVQZ-PP, with core potentials. The valence is correlated, with any shells just under it, and the rest is frozen. It isn't extrapolated to a complete basis.", "thermal_terms": "An ideal gas at 1 bar, of rigid rotors with PBE0-D3(BJ)'s unscaled harmonic vibrations. The entropy of modes under about 100 cm⁻¹ is damped by Grimme's formula. Only one conformer counts, so entropies and free energies of floppy molecules are rough. All the methods share these terms, and the spin–orbit shift.", "charges_and_bond_orders": "Intrinsic charges and spin populations come from the DFT code's own form of intrinsic atomic orbitals, and bond orders are Wiberg–Mayer indices in similar orbitals.", "spin_orbit_coupling": "Its shift is that of self-consistent two-component PBE0, in a triple-zeta basis with spin–orbit core potentials on heavy atoms. A light degenerate radical has its first-order lowering instead, and a free F, Cl or Br atom has its hydride's shift plus that lowering (an atom's from the DFT code's built-in PBE atom)."}, "check_against_measurements": "This kind of step is unchecked, as the check had no such case. On 16 measured enthalpies of reductive elimination (of H2, CH4, SiH4 or a halogen, mostly from groups 13 and 14), ωB97M-V is off by a mean of 11 kJ/mol (3.7%), and passes the marks that were set beforehand.", "check_of_the_search": "Of 139 random reactions that were searched again, with 2.5 times the effort and other random starts, 0 of 263 species and 2 of 32 saddles came out over 4 kJ/mol lower. The largest fall in a barrier was 41 kJ/mol (13%). The reaction enthalpies moved by a mean of 0.1 kJ/mol (0.04%). That leaves out 1 whose repeat hadn't ended.", "products_less_reactants": {"enthalpy_at_298_K_kJ_per_mol": {"ωB97M-V": 56.2, "PBE0-D3(BJ)": 71.3, "r²SCAN-D4": 64.7, "ωB97M(2)": 59.0, "CCSD(T)": 53.6}, "agreement": "The 5 values agree on its sign. They span 18 kJ/mol, or 32% of ωB97M-V's.", "its_parts_kJ_per_mol": {"ωB97M-V electronic energy": 68.9, "spin–orbit shift": 0.0, "PBE0-D3(BJ) zero-point energy": -16.1, "heating to 298 K": 3.3}, "PBE0-D3(BJ)_entropy_at_298_K_J_per_mol_K": 152, "ωB97M-V_Gibbs_energy_at_1_bar_kJ_per_mol": {"298 K": 11, "500 K": -23, "700 K": -56}, "D3(BJ)_dispersion's_part_of_PBE0's_value_kJ_per_mol": 6.4}, "barrier": {"path": "One step, in the reactant's spin, in which a hydrogen moves from the alkyl group's second carbon to the ligand's donor atom, whose bond to that group breaks. No other mechanism was searched, and one may be faster.", "search": "It's the lowest found in 48 tries with the learned potential OrbMol-v2, refined in PBE0-D3(BJ). It was followed downhill to both sides in PBE0-D3(BJ) too.", "check_against_measurements": "This kind of step is unchecked, as the check had no such case. A check on 9 measured activation energies (of β-hydride elimination from alkyls of B, Al and Ga, and of the decay of SiH4, Si2H6 and GeH4) missed its marks, as only 5 gave a saddle in PBE0. With ωB97M-V added for such saddles, 9 of the same cases give one, and ωB97M-V is off by a mean of 10 kJ/mol (6.3%), and most on Si2H6, whose saddle lies under its products. Its changes between like molecules are 83% off, and too few are clear for a verdict.", "from_the_separate_reactants_to_the_saddle_without_tunnelling": {"enthalpy_at_298_K_kJ_per_mol": {"ωB97M-V": 274.8, "PBE0-D3(BJ)": 271.8, "r²SCAN-D4": 264.7, "ωB97M(2)": 277.1, "CCSD(T)": 278.5}, "agreement": "The 5 values agree on its sign. They span 14 kJ/mol, or 5% of ωB97M-V's.", "its_parts_kJ_per_mol": {"ωB97M-V electronic energy": 295.3, "spin–orbit shift": -0.1, "PBE0-D3(BJ) zero-point energy": -20.9, "heating to 298 K": 0.5}, "PBE0-D3(BJ)_entropy_at_298_K_J_per_mol_K": 1, "ωB97M-V_Gibbs_energy_at_1_bar_kJ_per_mol": {"298 K": 275, "500 K": 274, "700 K": 274}, "D3(BJ)_dispersion's_part_of_PBE0's_value_kJ_per_mol": -0.2}, "saddle_in_PBE0-D3(BJ)": {"imaginary_wavenumber_cm⁻¹": 1515, "breaking": [{"bond": "C–H", "length_Å": 1.589, "order": 0.33}, {"bond": "O–C", "length_Å": 1.656, "order": 0.63}], "forming": [{"bond": "O–H", "length_Å": 1.124, "order": 0.48}], "moving_hydrogen's_intrinsic_charge_e": 0.34, "centre's_intrinsic_charge_e": 1.4, "atoms_Å": "Lu 0.000 0.000 0.000; C -0.917 3.058 2.687; C -1.605 2.589 1.422; O -0.894 1.569 0.800; H -1.482 3.865 3.159; H 0.086 3.426 2.463; H -0.829 2.239 3.403; H -2.620 2.246 1.660; H -1.712 3.434 0.730; C -0.781 -3.808 -1.514; C -1.588 -2.904 -0.607; O -0.934 -1.701 -0.362; H 0.188 -4.035 -1.066; H -1.307 -4.749 -1.691; H -0.606 -3.328 -2.479; H -1.781 -3.417 0.345; H -2.569 -2.706 -1.059; C 4.398 -0.062 -0.496; C 3.464 0.936 -0.052; O 2.069 0.065 -0.246; H 5.027 -0.526 0.255; H 4.877 0.097 -1.456; H 2.909 -0.611 -0.566; H 3.280 1.801 -0.686; H 3.429 1.187 1.006"}}, "rates": {"method": "Transition-state theory for this one path, with no tunnelling or recrossing. It's capped where the step or its reverse would outrun the collisions of hard spheres 5 Å across. It's the forward rate alone, in the high-pressure limit, so a small molecule at a reactor's pressure can be far slower, and a surface far faster. The rates aren't checked against measurements, and an error of 10 kJ/mol changes one 8-fold at 300 °C. The methods share their entropies, whose error can be tenfold too, and isn't in the spread.", "200 °C": {"log10_of_the_rate_per_s": {"ωB97M-V": -17.3, "PBE0-D3(BJ)": -17.0, "r²SCAN-D4": -16.2, "ωB97M(2)": -17.6, "CCSD(T)": -17.7}, "spread_across_methods_in_powers_of_ten": 1.5, "in_ωB97M-V": {"set_by": "the saddle", "ΔH_kJ_per_mol": 276, "log10_of_the_prefactor_of_exp(−ΔH/RT)_per_s": 13.1}}, "300 °C": {"log10_of_the_rate_per_s": {"ωB97M-V": -11.9, "PBE0-D3(BJ)": -11.6, "r²SCAN-D4": -11.0, "ωB97M(2)": -12.1, "CCSD(T)": -12.3}, "spread_across_methods_in_powers_of_ten": 1.3, "in_ωB97M-V": {"set_by": "the saddle", "ΔH_kJ_per_mol": 276, "log10_of_the_prefactor_of_exp(−ΔH/RT)_per_s": 13.2}}, "400 °C": {"log10_of_the_rate_per_s": {"ωB97M-V": -8.1, "PBE0-D3(BJ)": -7.9, "r²SCAN-D4": -7.3, "ωB97M(2)": -8.3, "CCSD(T)": -8.4}, "spread_across_methods_in_powers_of_ten": 1.1, "in_ωB97M-V": {"set_by": "the saddle", "ΔH_kJ_per_mol": 277, "log10_of_the_prefactor_of_exp(−ΔH/RT)_per_s": 13.3}}}, "species": [{"species": "Lu(OEt)3", "name": "triethoxolutetium", "formula": "C6H15LuO3", "spin": "singlet", "starts_relaxed": {"by the learned potential": 48, "by DFT, until clearly higher": 3}, "in_PBE0-D3(BJ)": {"bonds_to_the_centre": [{"ligand": "OEt", "count": 3, "distances_Å": {"Lu–O": 1.991}, "bond_order": 0.91, "relaxed_force_constant_N_per_m": 319, "ligand's_intrinsic_charge_e": -0.45}], "angles_degrees": {"O–Lu–O": [120]}, "centre's_charge_e": {"intrinsic": 1.37, "Bader": 2.22}, "dipole_moment_D": 0.19, "highest_filled_level_eV": -7.04, "orbital_gap_eV": 5.52, "zero_point_energy_kJ_per_mol": 547.0, "entropy_at_298_K_J_per_mol_K": 565, "strongest_harmonic_infrared_bands_[cm⁻¹,km/mol]": [[501, 155], [1206, 1346], [2981, 340], [3005, 124], [3119, 234]], "atoms_Å": "Lu 0.000 0.000 0.000; C -0.936 2.825 2.882; C -1.711 2.395 1.653; O -1.047 1.404 0.947; H -1.468 3.611 3.424; H 0.047 3.207 2.600; H -0.793 1.981 3.560; H -2.706 2.039 1.955; H -1.875 3.267 1.005; C -0.311 -3.787 -1.606; C -1.331 -2.989 -0.818; O -0.848 -1.741 -0.456; H 0.597 -3.936 -1.016; H -0.708 -4.767 -1.880; H -0.036 -3.259 -2.522; H -1.619 -3.552 0.080; H -2.246 -2.875 -1.417; C 3.801 -0.863 -1.363; C 3.263 0.412 -0.746; O 1.919 0.306 -0.422; H 4.860 -0.759 -1.614; H 3.255 -1.108 -2.276; H 3.693 -1.700 -0.669; H 3.411 1.246 -1.446; H 3.845 0.657 0.153"}}, {"species": "Lu(OH)(OEt)2", "name": "diethoxo(hydroxo)lutetium", "formula": "C4H11LuO3", "spin": "singlet", "starts_relaxed": {"by the learned potential": 40, "by DFT, until clearly higher": 3}, "in_PBE0-D3(BJ)": {"bonds_to_the_centre": [{"ligand": "OH", "count": 1, "distances_Å": {"Lu–O": 1.993}, "bond_order": 0.94, "relaxed_force_constant_N_per_m": 323, "ligand's_intrinsic_charge_e": -0.47}, {"ligand": "OEt", "count": 2, "distances_Å": {"Lu–O": 1.988}, "bond_order": 0.92, "relaxed_force_constant_N_per_m": 320, "ligand's_intrinsic_charge_e": -0.46}], "angles_degrees": {"O–Lu–O": [119, 120]}, "centre's_charge_e": {"intrinsic": 1.38, "Bader": 2.23}, "dipole_moment_D": 0.21, "highest_filled_level_eV": -7.18, "orbital_gap_eV": 5.67, "zero_point_energy_kJ_per_mol": 396.7, "entropy_at_298_K_J_per_mol_K": 498, "strongest_harmonic_infrared_bands_[cm⁻¹,km/mol]": [[605, 184], [1205, 580], [1235, 243], [2982, 226], [3119, 156]], "atoms_Å": "Lu 0.000 0.000 0.000; O -1.541 -0.339 1.217; H -2.280 -0.506 1.789; C 0.917 2.276 -3.321; C 0.052 2.617 -2.124; O -0.007 1.575 -1.212; H 0.957 3.111 -4.025; H 0.518 1.406 -3.847; H 1.935 2.043 -3.003; H 0.448 3.518 -1.635; H -0.961 2.873 -2.466; C 3.326 -1.920 -1.536; C 2.587 -2.150 -0.233; O 1.514 -1.285 -0.084; H 3.710 -0.899 -1.583; H 2.659 -2.071 -2.387; H 4.168 -2.610 -1.634; H 2.235 -3.191 -0.192; H 3.284 -2.026 0.607"}}, {"species": "C2H4", "name": "ethylene", "formula": "C2H4", "smiles": "C=C", "spin": "singlet"}], "run_times": ["search over shapes, conformers and spins, with the learned potential OrbMol-v2, 3 runs (6 to 25 atoms): 14 to 173 s each on 4 vCPUs (AMD EPYC).", "PBE0-D3(BJ) relaxations and vibrations, in the DFT code (25 atoms): 401 s on 16 vCPUs (AMD EPYC).", "single points in four functionals, with PBE0's charges and bond orders, in the DFT code, 2 runs (25 atoms): 151 to 158 s each on 16 vCPUs (AMD EPYC).", "PBE0-D3(BJ) relaxations and vibrations, in the DFT code (19 atoms): 558 s on 8 vCPUs (AMD EPYC).", "single points in four functionals, with PBE0's charges and bond orders, in the DFT code (19 atoms): 264 s on 8 vCPUs (AMD EPYC).", "PBE0-D3(BJ) relaxations and vibrations, in the DFT code (6 atoms): 10 s on 4 vCPUs (AMD EPYC).", "single points in four functionals, with PBE0's charges and bond orders, in the DFT code (6 atoms): 17 s on 4 vCPUs (AMD EPYC).", "PBE0 single points without and with spin–orbit coupling, in the DFT code, 3 runs (19 to 25 atoms): 26 to 69 s each on 8 vCPUs (AMD EPYC).", "CCSD(T) in a triple-zeta basis, and MP2 in a quadruple-zeta one, in the DFT code, 2 runs (25 atoms): 41 to 47 s each on one H200.", "CCSD(T) in a triple-zeta basis, and MP2 in a quadruple-zeta one, in the DFT code (19 atoms): 557 s on 32 vCPUs (AMD EPYC).", "PBE0 single points without and with spin–orbit coupling, in the DFT code (6 atoms): 3 s on 4 vCPUs (AMD EPYC).", "CCSD(T) in a triple-zeta basis, and MP2 in a quadruple-zeta one, in the DFT code (6 atoms): 5 s on 4 vCPUs (AMD EPYC).", "search for the saddle point, with the learned potential OrbMol-v2 (25 atoms): 543 s on 4 vCPUs (AMD EPYC).", "PBE0-D3(BJ) saddle search and vibrations, in the DFT code (25 atoms): 685 s on 16 vCPUs (AMD EPYC)."]}